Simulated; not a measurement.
{"formula": "La2Ru2Cu", "space_group": "C2/c", "property": "optical response and colour of a metal", "method": {"name": "r²SCAN", "program": "dft", "known_error": "In our tests on 21 metals, its reflectance near 633 nm missed the measured one by 4 percentage points in the median, but by 19 to 28 in copper, TiN and AuAl₂, and in an earlier test by 38 in VN."}, "notes": ["The spectrum is that of independent particles, without local fields or spin–orbit coupling. The free electrons' damping isn't calculated, but taken as 0.1 eV. The transitions between bands are smeared by 0.1 eV, and their lifetimes, which would smooth peaks and dips, are left out.", "A reflectance is a flat surface's at normal incidence, and the colour is that of its mirror reflection in daylight. They and ε are means over polarisations. The film is free-standing and has that mean ε, and the sunlight is AM1.5G. The sphere is far smaller than the wavelength, and a value for a range is a mean over photon energy.", "r²SCAN puts the filled d bands of Cu too high, so any transitions from them begin too low, in a true metal by some tenths of an eV. r²SCAN misplaces the f levels of La, so the transitions from or to them are unreliable.", "The lowest plasmon is taken as the first energy at which ε₁ rises through zero with an ε₂ under 2, or under 5 if that zero is sharp. The strongest peak of energy loss can lie far higher. Over 8 eV ε₁ often grazes zero, so the plasmon can be many eV wide, and another zero could have counted. Its energy hasn't been tested against measurement."], "values": {"unscreened_plasma_energy_of_free_electrons_eV": 2.34, "least_unscreened_plasma_energy_over_polarisations_eV": 1.53, "polarisation_of_plasmon_and_onset": "in the direction in which the crystal conducts best", "lowest_plasmon_eV": 10.83, "interband_onset_eV": null, "reflectance_percent": {"450 nm": 59, "550 nm": 56, "633 nm": 56, "650 nm": 56}, "permittivity_at_633_nm": {"ε1": 4.5, "ε2": 27}, "interband_ε2": {"0.5 eV": 72, "0.75 eV": 52, "1 eV": 39, "1.25 eV": 35, "1.5 eV": 32, "2 eV": 26, "3 eV": 19, "5 eV": 7.6}, "colour_CIELAB": {"L*": 80, "a*": 0, "b*": -2, "C*": 2}, "sunlight_absorbed_by_an_opaque_piece_percent": 41, "daylight_through_a_10_nm_film_percent": 17, "width_of_hyperbolic_range_eV": 0.0, "absorption_of_a_small_sphere_in_water_um2_per_um3": {"400 to 700 nm": 11, "700 to 1350 nm": 3.9}, "mean_interband_ε2_from_800_to_2500_nm": 44}, "structure": {"cell": {"a": 9.361, "b": 5.508, "c": 8.504, "beta": 104.66}, "sites": [["La", "8f", 0.1417, 0.1687, 0.1421], ["Ru", "8f", 0.1412, 0.3825, 0.5149], ["Cu", "4e", 0, 0.6348, 0.25]], "relaxed_in": "r²SCAN", "starting_structure": "a calculated one from the Alexandria database"}, "ground_state": {"method": "r²SCAN", "program": "dft", "energy_above_hull_meV_per_atom": 77, "magnetic_order": "none"}, "notes_on_the_results": {"notes": ["The free electrons' plasma energy is 2.34 eV (3.0 along a, 2.3 along b and 1.5 perpendicular to the ab plane). The plasmon is given for light polarised in the direction in which the crystal conducts best. That polarisation's ε₁ first rises through zero at 0.28 eV, but with an ε₂ of 104 that is too damped to count as a plasmon. The lowest zero that is sharp, or has little loss, is the plasmon at 10.83 eV.", "Up to 8 eV, the mean ε₂ of the transitions between bands has a local peak of 72 at 0.5 eV. For light polarised in the direction in which the crystal conducts best, the ε₂ of the transitions between bands is already over 1 at 0.3 eV, the lowest energy that is looked at, so no onset is given. A clear window, in which it stays under 1 just above the plasmon, is looked for only where the plasmon lies under 5 eV.", "At 633 nm, depending on the polarisation, the reflectance runs from 52 to 59%, a contrast of 6 points by the unrounded values.", "The absorption of a small sphere of it in water has no strong, clear peak between 0.5 and 5 eV, but rises to 71 μm² per μm³ by 5 eV. The sphere's plasmon needs ε₁ near −3.5 and a small ε₂.", "From 0.63 eV to 1.82 eV, ε₁ is negative for one polarisation and positive for another, and that is the widest of several such stretches. But to count as hyperbolic it has to be larger in size than ε₂ in both, and no such range is 0.05 eV wide. Within that stretch it comes nearest at 0.92 eV, where ε is −9.8 + 50i at 8° from a and 23 + 33i nearly perpendicular to the ab plane."]}, "run_times": {"this_property": ["r²SCAN single point with independent-particle optics (10 atoms, 288 k-points, 144-point k-mesh for the optics, 203 bands, k·p interpolation between the k-points): 52 s on 16 vCPUs (AMD EPYC)."]}}